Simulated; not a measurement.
{"material": "amorphous SiO₂/largely crystalline HfO₂ with an oxide layer of 50% Dy and 50% Ge", "family": "dipole layers between amorphous silica and largely crystalline hafnia", "design": {"dopant": "Ge", "codopant": "Dy", "share": 50}, "added_cations_1e14_per_cm2": {"Dy": 3.63, "Ge": 3.63}, "method": "Learned potentials made this structure. NEP89 quenched the two films, and PET-MAD relaxed them, and then, with every mass set to 25 u, melted the middle of the stack at 5000 K, held it at 3200 K for 4.5 ps, cooled it to 1400 K in 9 ps and then to 100 K, and relaxed it. r²SCAN in our DFT code at 500 eV (PAW, Γ point, dipole correction) then relaxed it for up to 12 steps, towards 0.12 eV/Å. Atoms tagged 0 stayed where the potentials put them, and those tagged 2 moved as one body. The undoped stacks' and crystalline oxides' values were calculated beforehand in our DFT code, with the same PAW files. A threshold shift is the vacuum step of a blank, which is the same stack with a layer of HfO₂, less this stack's. The learned potential is poor for open 4f shells, so it melted Y in place of Dy, and only the DFT relaxation tells the two apart. There Dy is trivalent, with its 4f electrons held in the core, so their levels are left out of the gap.", "check_against_measurements": "This method missed its check: for six elements, differences between mean shifts were 0.32 V off, where 0.25 was allowed and predicting no change gives 0.44. That supports a large change's direction, and not its size. The other quantities are unchecked. Measured with Dy alone, in other stacks: about −0.25 V from a 1 nm cap, of which an unknown share reached the interface (Van Elshocht et al., Journal of Vacuum Science and Technology B 27, 209, 2009). No measured shift was compared for Ge.", "limits": "There is no silicon channel, gate metal or fixed charge, and the layer was put at the interface by hand. The potentials have no explicit long-range electrostatics. PET-MAD's energies favour large dipoles more than r²SCAN's do, so it probably exaggerates differences between layers. The slab's free faces can set its gap. The melt's height is fixed by an assumed volume for each oxide, which the added thickness mostly repeats.", "note": "This is one small glass. Its step scatters from glass to glass by 0.6 to 1.2 V, depending on the layer, so only the mean of many is a prediction. A state's shares are as our DFT code divides it among the atoms, and another division would give other shares.", "caution": "Some of these results are doubtful; see the notes after them.", "zero_of_the_shifts": "The blank only adds HfO₂ to HfO₂, which should shift nothing, yet its vacuum step lies 0.26 ± 0.05 V from that of the stack with no layer, for an unknown cause. So the zero of these shifts is unsure by about that much, and those from the blank were mostly more negative than the measured ones. This layer's mean shift is negative from the blank and positive from the stack with no layer, so the calculation doesn't show which way it moves a threshold.", "threshold_shift_of_all_cells_V": {"mean": -0.188, "standard_error": 0.068, "cells": 127, "mean_from_the_stack_with_no_layer": 0.074}, "r2SCAN": {"vacuum_step_hafnia_less_silica_eV": -0.407, "slab_gap_eV": 3.612, "highest_filled_state_shares": {"O": 0.95, "Si": 0.0, "Hf": 0.05, "Ge": 0.0, "Dy": 0.0}, "lowest_empty_state_shares": {"O": 0.62, "Si": 0.05, "Hf": 0.05, "Ge": 0.18, "Dy": 0.1}, "threshold_shift_V": -1.295, "largest_force_left_eV_per_angstrom": 0.075, "dopants": {"Dy": {"effective_coordination_number": 4.85, "oxygen_bond_angstrom": 2.231, "share_of_its_oxygens_on_Si": 0.33, "share_of_its_oxygens_on_Hf": 0.5}, "Ge": {"effective_coordination_number": 3.92, "oxygen_bond_angstrom": 1.757, "share_of_its_oxygens_on_Si": 0.33, "share_of_its_oxygens_on_Hf": 0.4}}, "Si_O_Si_bridges": 44, "oxygens_on_one_Si": 8, "O_O_bonds": 0}, "structure_from_the_learned_potentials": {"cell_angstrom": [10.5, 10.5, 29.0], "elements": "O O O O O Si Si Si Si O Si Si O O O O O O O O Si Si O O Si Si O O O O Si O O Si Si O O Si O O Si Si Si Si O Si O O O O O O Si Si O O O Si O O O O O Si O O O O O Si O O Hf O Hf Hf Hf Hf O O O O O O O O O O O Hf O O O O O O O O O O O O O O Hf Hf Hf O O O O O Hf Hf Hf O O O O O Hf Hf Hf Hf Hf Hf O Hf O Hf Hf O O O O O Hf Hf O O Hf O O O Ge O O O O O O Dy O Dy Dy O O Dy Ge O O O Ge Ge O O", "tags": "0110100111100100111001010110001111000011111110111000011100000000001110012211112111212112212221211212122112122121212112121221222211221111212221121111111111111111111111", "positions_angstrom": [[1.5, 6.109, 8.549], [0.13, 2.341, 10.523], [10.377, 7.694, 10.085], [9.453, 1.032, 5.222], [4.71, 1.408, 13.587], [4.208, 8.184, 6.227], [9.647, 2.476, 6.017], [9.845, 7.7, 11.644], [2.066, 6.665, 12.805], [4.01, 9.393, 10.611], [8.061, 4.65, 9.419], [3.072, 6.487, 8.416], [7.533, 4.379, 7.918], [2.737, 3.769, 14.332], [8.498, 3.562, 5.604], [2.8, 2.696, 7.541], [2.401, 1.444, 9.941], [1.729, 2.724, 12.35], [5.668, 7.45, 11.464], [9.347, 2.106, 7.58], [7.524, 4.675, 6.332], [2.921, 3.79, 12.73], [7.769, 8.031, 7.661], [1.237, 0.281, 12.093], [6.704, 9.218, 7.691], [10.492, 6.616, 8.866], [8.377, 7.072, 11.74], [3.265, 4.152, 5.457], [8.193, 6.123, 5.948], [9.105, 8.671, 5.421], [1.397, 1.605, 11.185], [6.613, 2.897, 12.539], [8.958, 0.604, 9.741], [5.256, 2.082, 12.189], [9.963, 10.041, 5.734], [0.976, 9.902, 5.214], [5.645, 8.907, 6.506], [2.952, 1.328, 8.406], [5.527, 0.985, 11.028], [1.558, 1.525, 18.257], [6.896, 6.382, 11.701], [4.159, 7.824, 11.014], [9.084, 1.954, 10.615], [7.954, 2.388, 13.283], [9.515, 5.379, 9.277], [2.338, 2.895, 5.985], [8.793, 1.577, 12.167], [3.686, 6.773, 9.88], [7.001, 5.459, 10.331], [3.351, 7.867, 7.58], [0.69, 3.065, 5.852], [9.98, 10.101, 7.356], [4.397, 5.188, 6.095], [5.052, 10.385, 9.888], [6.059, 9.318, 9.192], [8.812, 3.531, 14.028], [5.934, 4.643, 5.892], [2.359, 10.478, 5.829], [3.961, 5.355, 7.663], [3.424, 9.337, 5.407], [2.252, 0.192, 7.461], [2.692, 1.472, 5.234], [4.458, 0.77, 8.67], [8.807, 7.499, 6.554], [10.143, 7.243, 7.417], [4.354, 6.725, 5.48], [2.378, 6.665, 14.422], [8.207, 3.19, 10.123], [4.185, 3.257, 11.876], [9.003, 0.622, 8.137], [7.481, 0.161, 7.708], [3.046, 7.772, 12.198], [3.978, 4.998, 23.357], [5.128, 3.248, 23.782], [8.287, 8.535, 19.702], [5.592, 3.16, 18.241], [0.251, 6.66, 18.432], [0.43, 10.298, 18.586], [10.378, 3.257, 23.786], [9.944, 8.533, 18.147], [1.571, 6.91, 19.98], [4.174, 3.289, 19.785], [2.686, 3.255, 23.733], [9.317, 3.105, 19.736], [5.448, 4.999, 21.968], [4.12, 6.693, 19.804], [9.309, 6.726, 19.913], [5.447, 8.5, 21.966], [10.374, 10.256, 23.781], [4.063, 10.138, 17.283], [7.932, 10.255, 23.731], [7.974, 8.504, 21.774], [5.449, 1.502, 21.963], [6.947, 10.184, 20.114], [2.683, 10.252, 23.728], [1.61, 10.251, 20.222], [6.84, 4.87, 18.094], [2.727, 1.507, 21.773], [2.508, 5.237, 12.183], [2.725, 8.506, 21.769], [0.822, 3.536, 16.309], [5.125, 10.251, 23.778], [5.123, 6.749, 23.781], [1.511, 7.008, 16.713], [5.636, 6.643, 18.322], [1.313, 10.257, 22.255], [3.014, 1.572, 19.65], [7.976, 5.003, 21.776], [10.374, 6.753, 23.782], [4.601, 8.383, 18.038], [7.931, 6.757, 23.732], [10.176, 0.858, 14.463], [6.566, 3.251, 22.256], [8.093, 1.404, 19.645], [1.316, 3.257, 22.258], [1.65, 4.943, 18.246], [3.241, 9.328, 15.604], [7.978, 1.506, 21.775], [6.067, 6.728, 16.141], [7.935, 3.254, 23.733], [3.042, 4.981, 19.686], [3.976, 8.5, 23.354], [9.226, 8.504, 23.359], [8.2, 4.928, 19.632], [6.562, 6.751, 22.257], [9.229, 5.003, 23.36], [2.682, 6.756, 23.724], [3.981, 1.501, 23.357], [6.777, 6.69, 20.084], [0.336, 3.228, 18.358], [6.564, 10.252, 22.256], [0.197, 8.506, 21.969], [7.004, 1.695, 17.942], [9.42, 10.278, 19.945], [0.494, 6.863, 12.469], [5.697, 3.228, 15.852], [9.23, 1.506, 23.36], [3.115, 8.542, 19.67], [0.199, 1.51, 21.97], [2.727, 5.001, 21.772], [1.311, 6.755, 22.253], [2.148, 9.28, 17.985], [8.054, 9.111, 15.528], [0.197, 5.005, 21.967], [0.191, 10.08, 13.375], [4.252, 4.994, 17.791], [7.332, 1.446, 14.475], [8.68, 6.316, 15.762], [1.578, 3.285, 20.114], [4.062, 10.338, 19.524], [9.673, 9.181, 12.288], [8.129, 0.513, 16.31], [6.651, 5.644, 13.09], [0.451, 2.882, 14.393], [2.574, 5.008, 16.229], [9.647, 4.984, 18.139], [9.596, 1.244, 17.804], [7.111, 5.023, 15.048], [5.594, 1.662, 15.079], [0.734, 8.856, 14.491], [7.326, 7.991, 17.971], [4.138, 1.697, 17.78], [1.994, 8.152, 15.465], [7.648, 7.619, 16.24], [5.638, 0.243, 16.063], [6.782, 3.184, 20.074]]}, "structure_after_r2SCAN": {"cell_angstrom": [10.5, 10.5, 29.0], "elements": "O O O O O Si Si Si Si O Si Si O O O O O O O O Si Si O O Si Si O O O O Si O O Si Si O O Si O O Si Si Si Si O Si O O O O O O Si Si O O O Si O O O O O Si O O O O O Si O O Hf O Hf Hf Hf Hf O O O O O O O O O O O Hf O O O O O O O O O O O O O O Hf Hf Hf O O O O O Hf Hf Hf O O O O O Hf Hf Hf Hf Hf Hf O Hf O Hf Hf O O O O O Hf Hf O O Hf O O O Ge O O O O O O Dy O Dy Dy O O Dy Ge O O O Ge Ge O O", "tags": "0110100111100100111001010110001111000011111110111000011100000000001110012211112111212112212221211212122112122121212112121221222211221111212221121111111111111111111111", "positions_angstrom": [[1.5, 6.109, 8.549], [0.206, 2.313, 10.447], [10.386, 7.668, 10.09], [9.453, 1.032, 5.222], [4.855, 1.317, 13.519], [4.208, 8.184, 6.227], [9.647, 2.476, 6.017], [9.891, 7.61, 11.659], [2.135, 6.558, 12.726], [4.062, 9.383, 10.633], [8.085, 4.63, 9.415], [3.072, 6.487, 8.416], [7.533, 4.379, 7.918], [2.958, 3.671, 14.2], [8.498, 3.562, 5.604], [2.8, 2.696, 7.541], [2.439, 1.373, 9.938], [1.819, 2.705, 12.264], [5.692, 7.388, 11.486], [9.347, 2.106, 7.58], [7.524, 4.675, 6.332], [3.056, 3.731, 12.608], [7.769, 8.031, 7.661], [1.269, 0.272, 12.118], [6.704, 9.218, 7.691], [10.494, 6.609, 8.864], [8.409, 7.023, 11.75], [3.265, 4.152, 5.457], [8.193, 6.123, 5.948], [9.105, 8.671, 5.421], [1.435, 1.558, 11.165], [6.74, 2.834, 12.502], [8.993, 0.576, 9.731], [5.385, 2.019, 12.138], [9.963, 10.041, 5.734], [0.976, 9.902, 5.214], [5.645, 8.907, 6.506], [2.952, 1.328, 8.406], [5.667, 0.94, 10.966], [1.849, 1.29, 18.073], [6.929, 6.324, 11.719], [4.202, 7.804, 11.013], [9.163, 1.938, 10.574], [8.083, 2.312, 13.229], [9.532, 5.359, 9.255], [2.338, 2.895, 5.985], [8.94, 1.529, 12.121], [3.73, 6.777, 9.854], [7.03, 5.425, 10.333], [3.351, 7.867, 7.58], [0.69, 3.065, 5.852], [9.98, 10.101, 7.356], [4.397, 5.188, 6.095], [5.076, 10.371, 9.872], [6.056, 9.284, 9.174], [8.959, 3.426, 13.988], [5.934, 4.643, 5.892], [2.359, 10.478, 5.829], [3.961, 5.355, 7.663], [3.424, 9.337, 5.407], [2.252, 0.192, 7.461], [2.692, 1.472, 5.234], [4.458, 0.77, 8.67], [8.807, 7.499, 6.554], [10.143, 7.243, 7.417], [4.354, 6.725, 5.48], [2.505, 6.5, 14.316], [8.27, 3.166, 10.1], [4.306, 3.163, 11.761], [9.003, 0.622, 8.137], [7.481, 0.161, 7.708], [3.043, 7.74, 12.147], [4.282, 4.739, 23.162], [5.432, 2.988, 23.587], [8.606, 8.319, 19.519], [5.877, 2.929, 18.056], [0.512, 6.4, 18.277], [0.718, 10.065, 18.391], [10.682, 2.998, 23.591], [10.236, 8.291, 17.988], [1.864, 6.673, 19.792], [4.467, 3.045, 19.598], [2.99, 2.996, 23.538], [9.61, 2.867, 19.586], [5.753, 4.74, 21.773], [4.413, 6.452, 19.652], [9.591, 6.478, 19.742], [5.752, 8.241, 21.77], [10.679, 9.997, 23.586], [4.362, 9.889, 17.115], [8.237, 9.995, 23.536], [8.279, 8.245, 21.579], [5.754, 1.243, 21.768], [7.251, 9.942, 19.904], [2.988, 9.993, 23.533], [1.904, 9.969, 20.014], [7.127, 4.635, 17.848], [3.032, 1.248, 21.578], [2.624, 5.169, 12.048], [3.03, 8.247, 21.574], [1.09, 3.33, 16.171], [5.43, 9.992, 23.583], [5.427, 6.49, 23.586], [1.801, 6.801, 16.62], [5.917, 6.421, 18.158], [1.618, 9.998, 22.06], [3.308, 1.329, 19.46], [8.281, 4.744, 21.581], [10.678, 6.494, 23.587], [4.854, 8.126, 17.878], [8.236, 6.498, 23.536], [10.266, 0.732, 14.484], [6.871, 2.992, 22.061], [8.389, 1.167, 19.449], [1.621, 2.998, 22.062], [1.914, 4.704, 18.099], [3.592, 9.064, 15.405], [8.282, 1.247, 21.58], [6.313, 6.596, 15.996], [8.24, 2.995, 23.538], [3.341, 4.742, 19.506], [4.28, 8.241, 23.159], [9.531, 8.245, 23.164], [8.471, 4.684, 19.434], [6.867, 6.492, 22.062], [9.534, 4.744, 23.165], [2.986, 6.497, 23.529], [4.286, 1.241, 23.162], [7.071, 6.414, 19.881], [0.617, 2.979, 18.219], [6.869, 9.993, 22.061], [0.502, 8.247, 21.774], [7.294, 1.48, 17.738], [9.729, 10.055, 19.769], [0.548, 6.729, 12.428], [5.897, 3.028, 15.757], [9.534, 1.247, 23.165], [3.386, 8.286, 19.478], [0.504, 1.25, 21.775], [3.031, 4.742, 21.576], [1.616, 6.496, 22.058], [2.432, 9.077, 17.733], [8.365, 8.914, 15.323], [0.502, 4.746, 21.772], [0.31, 9.959, 13.404], [4.521, 4.789, 17.624], [7.503, 1.295, 14.354], [8.921, 6.114, 15.625], [1.883, 3.028, 19.932], [4.34, 10.088, 19.323], [9.776, 9.078, 12.332], [8.427, 0.323, 16.115], [6.708, 5.535, 13.078], [0.588, 2.753, 14.293], [2.821, 4.83, 16.093], [9.914, 4.727, 17.962], [9.872, 1.028, 17.654], [7.278, 4.854, 15.017], [5.79, 1.46, 14.996], [0.981, 8.798, 14.505], [7.603, 7.817, 17.801], [4.422, 1.451, 17.59], [2.255, 7.991, 15.398], [7.924, 7.452, 16.072], [5.918, -0.012, 15.882], [7.078, 2.954, 19.87]]}, "notes_on_the_results": {"known_limit": "Where our DFT code holds a lanthanide's 4f shell in the core, it uses pslibrary's PAW files with an added f projector. That projector was set by agreement with VASP, so a repeat in VASP isn't wholly independent. "}, "run_times": ["melt and quench of 2 cells with the learned potential PET-MAD, 64 runs (166 atoms): 1,964 to 5,375 s each on 4 vCPUs (AMD EPYC, Intel Xeon).", "r²SCAN relaxation in our DFT code, 128 runs (166 atoms): 105 to 1,311 s each on 16 vCPUs (AMD EPYC, Intel Xeon).", "HSE06 single point in our DFT code, 4 runs (166 atoms): 472 to 553 s each on 16 vCPUs (AMD EPYC)."]}